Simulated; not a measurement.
{"material": "amorphous SiO₂/largely crystalline HfO₂ with an oxide layer of Ge, at 3.6×10¹⁴ cations/cm²", "family": "thinner and thicker dipole layers between amorphous silica and largely crystalline hafnia", "design": {"dopant": "Ge", "codopant": null, "share": 50, "cations": 4}, "added_cations_1e14_per_cm2": {"Ge": 3.63}, "method": "Learned potentials made this structure. NEP89 quenched the two films, and PET-MAD relaxed them, and then, with every mass set to 25 u, melted the middle of the stack at 5000 K, held it at 3200 K for 4.5 ps, cooled it to 1400 K in 9 ps and then to 100 K, and relaxed it. r²SCAN at 500 eV (PAW, Γ point, dipole correction) then relaxed it for up to 12 steps, towards 0.12 eV/Å. Atoms tagged 0 stayed where the potentials put them, and those tagged 2 moved as one body. The undoped stacks' and crystalline oxides' values were calculated beforehand in the DFT code, with the same PAW files. A threshold shift is the vacuum step of a blank, which is the same stack with a layer of HfO₂, less this stack's. The blank's layer has as many cations as this one. What HSE06 adds to the blank is taken from a blank with eight. No cell was tested for whether bonds still join the silica to the hafnia.", "check_against_measurements": "At this dose the method failed its check. With La, Al and Y, mean shifts from the blank were 0.165 V off, where predicting no shift gives 0.166, though the three came out in the measured order. From the stack with no layer, which wasn't the check's zero, they were 0.05 V off. The measured values were interpolated or scaled from other doses, and the other elements and quantities are unchecked at this one. No measured shift was compared for Ge.", "limits": "There is no silicon channel, gate metal or fixed charge, and the layer was put at the interface by hand. The potentials have no explicit long-range electrostatics. PET-MAD's energies favour large dipoles more than r²SCAN's do, so it probably exaggerates differences between layers. The slab's free faces can set its gap. The melt's height is fixed by an assumed volume for each oxide, which the added thickness mostly repeats.", "note": "This is one small glass. Its step scatters from glass to glass by 0.6 to 1.2 V, depending on the layer, so only the mean of many is a prediction. A state's shares are as the DFT code divides it among the atoms, and another division would give other shares.", "zero_of_the_shifts": "The blank only adds HfO₂ to HfO₂, which should shift nothing, yet its vacuum step lies 0.21 ± 0.05 V from that of the stack with no layer, for an unknown cause. So the zero of these shifts is unsure by about that much, and those from the blank were mostly more negative than the measured ones.", "threshold_shift_of_all_cells_V": {"mean": 0.013, "standard_error": 0.075, "cells": 125, "mean_from_the_stack_with_no_layer": 0.232}, "r2SCAN": {"vacuum_step_hafnia_less_silica_eV": 0.275, "slab_gap_eV": 3.214, "highest_filled_state_shares": {"O": 0.96, "Si": 0.0, "Hf": 0.04, "Ge": 0.0}, "lowest_empty_state_shares": {"O": 0.59, "Si": 0.05, "Hf": 0.17, "Ge": 0.19}, "threshold_shift_V": -1.785, "largest_force_left_eV_per_angstrom": 0.119, "dopants": {"Ge": {"effective_coordination_number": 3.97, "oxygen_bond_angstrom": 1.759, "share_of_its_oxygens_on_Si": 0.27, "share_of_its_oxygens_on_Hf": 0.67}}, "Si_O_Si_bridges": 44, "oxygens_on_one_Si": 8, "O_O_bonds": 0}, "structure_from_the_learned_potentials": {"cell_angstrom": [10.5, 10.5, 28.0], "elements": "O O O O O O Si O Si Si Si O O O O O Si Si Si O O O O O O Si Si Si O O O Si O O O O Si O O O O Si O O O O Si Si O O Si Si O O Si O O O O O Si Si Si Si O O O Si O O O Si O O Hf O O Hf O Hf O O O Hf O Hf O O O O Hf O Hf Hf Hf Hf O O O O O O Hf O O O Hf O Hf O O O O Hf O O Hf Hf O O O Hf O O Hf O Hf O O O Hf Hf O O O Hf Hf O O O O Hf O O O Ge O O Ge O Ge O Ge O O O", "tags": "101110011011010001010010011000100001011110010000100011110011111001010101211122122221221112212111211211222111121122221212211221122111221221112221111111111111", "positions_angstrom": [[8.13, 2.734, 9.693], [5.072, 6.774, 6.498], [5.387, 6.244, 10.02], [8.392, 4.057, 11.779], [1.988, 8.236, 11.758], [7.881, 7.636, 6.16], [1.552, 8.604, 6.503], [7.526, 7.567, 10.782], [4.058, 5.372, 9.836], [4.148, 9.952, 6.336], [6.758, 0.951, 11.345], [4.676, 8.026, 12.05], [2.979, 3.093, 6.405], [3.482, 2.708, 12.393], [3.766, 5.393, 8.228], [9.77, 1.144, 8.592], [4.413, 2.364, 6.636], [8.418, 7.806, 12.085], [8.202, 1.289, 8.996], [4.065, 3.81, 10.172], [1.189, 4.68, 7.987], [5.832, 3.13, 6.328], [4.337, 1.645, 14.567], [2.469, 7.542, 7.367], [9.342, 5.638, 5.439], [3.23, 7.237, 12.115], [3.435, 2.906, 13.98], [9.357, 4.074, 5.886], [6.7, 7.83, 8.352], [0.802, 9.751, 7.366], [3.134, 6.068, 10.984], [0.252, 5.694, 8.848], [4.373, 0.968, 5.788], [9.897, 6.681, 7.847], [2.63, 5.498, 5.904], [7.638, 5.36, 9.454], [3.447, 0.871, 8.79], [9.303, 2.904, 13.98], [0.716, 9.706, 9.888], [7.953, 1.359, 12.392], [0.78, 6.919, 9.842], [7.42, 2.819, 6.608], [1.883, 1.278, 8.606], [1.912, 2.894, 14.492], [0.444, 3.66, 5.798], [4.423, 2.023, 8.225], [1.805, 4.212, 6.53], [0.62, 0.262, 8.606], [6.895, 0.975, 15.194], [3.784, 10.035, 7.928], [9.432, 7.019, 6.307], [6.34, 7.835, 6.774], [7.391, 8.89, 12.92], [10.032, 4.656, 9.843], [6.832, 6.75, 9.586], [4.288, 10.258, 16.749], [8.34, 2.939, 5.2], [7.462, 1.465, 7.541], [3.103, 6.632, 13.639], [3.687, 1.058, 10.383], [4.266, 2.457, 11.01], [8.524, 4.21, 10.171], [5.676, 9.057, 12.775], [3.541, 6.37, 6.953], [8.438, 3.956, 7.284], [7.46, 0.288, 10.013], [2.795, 9.296, 5.63], [8.076, 2.956, 12.922], [5.598, 9.187, 6.21], [9.847, 8.404, 11.642], [0.24, 7.899, 5.764], [0.715, 8.296, 10.721], [7.777, 3.082, 20.782], [1.642, 9.535, 18.32], [7.899, 4.837, 17.669], [5.844, 6.587, 14.225], [7.776, 10.083, 20.782], [3.938, 1.328, 21.279], [0.424, 8.464, 16.109], [1.273, 6.577, 22.374], [7.82, 1.33, 22.739], [10.305, 6.579, 20.98], [10.304, 3.079, 20.982], [4.723, 3.052, 18.678], [2.567, 4.828, 22.75], [1.273, 3.077, 22.375], [3.797, 4.811, 19.15], [1.444, 2.95, 18.326], [0.996, 0.99, 16.659], [7.82, 4.83, 22.737], [6.527, 3.077, 22.369], [4.314, 8.221, 19.047], [9.19, 4.828, 21.266], [7.897, 0.982, 18.208], [1.303, 0.973, 18.769], [4.855, 10.143, 18.609], [0.127, 1.328, 22.795], [9.47, 4.668, 18.972], [9.517, 8.226, 18.864], [5.381, 1.327, 22.8], [6.024, 1.408, 18.94], [5.148, 9.399, 14.26], [1.273, 10.077, 22.375], [0.126, 4.829, 22.796], [2.527, 6.581, 20.793], [10.221, 3.932, 16.512], [0.191, 2.486, 15.287], [6.177, 4.545, 18.61], [0.738, 7.837, 17.995], [10.303, 10.077, 20.983], [4.133, 6.294, 16.475], [9.698, 1.201, 19.072], [5.051, 10.078, 20.987], [6.527, 6.576, 22.368], [2.568, 1.331, 22.751], [5.38, 8.326, 22.8], [4.842, 6.345, 18.355], [9.19, 1.328, 21.267], [4.265, 4.214, 14.489], [2.525, 3.082, 20.791], [7.778, 6.581, 20.782], [7.712, 6.423, 14.864], [7.131, 4.718, 15.774], [2.568, 8.33, 22.748], [3.94, 8.327, 21.277], [10.2, 0.341, 14.566], [8.065, 8.261, 17.463], [5.38, 4.827, 22.8], [7.819, 8.329, 22.736], [1.275, 5.928, 17.973], [8.226, 10.206, 14.798], [6.265, 2.856, 15.528], [0.126, 8.326, 22.797], [5.051, 3.077, 20.987], [6.763, 9.632, 18.196], [6.527, 10.076, 22.369], [9.191, 8.327, 21.266], [8.867, 6.454, 16.636], [8.739, 10.275, 16.76], [6.735, 6.82, 17.868], [5.052, 6.577, 20.985], [3.938, 4.827, 21.278], [2.525, 10.084, 20.792], [3.503, 1.252, 19.084], [5.874, 2.274, 11.096], [0.497, 4.372, 18.074], [8.645, 6.612, 13.132], [2.411, 10.012, 14.647], [0.941, 10.037, 15.607], [7.674, 8.384, 15.431], [4.311, 5.982, 14.765], [7.705, 2.682, 17.151], [4.048, 10.472, 15.08], [5.687, 10.396, 11.894], [4.74, 2.947, 16.784], [6.69, 3.308, 13.613]]}, "structure_after_r2SCAN": {"cell_angstrom": [10.5, 10.5, 28.0], "elements": "O O O O O O Si O Si Si Si O O O O O Si Si Si O O O O O O Si Si Si O O O Si O O O O Si O O O O Si O O O O Si Si O O Si Si O O Si O O O O O Si Si Si Si O O O Si O O O Si O O Hf O O Hf O Hf O O O Hf O Hf O O O O Hf O Hf Hf Hf Hf O O O O O O Hf O O O Hf O Hf O O O O Hf O O Hf Hf O O O Hf O O Hf O Hf O O O Hf Hf O O O Hf Hf O O O O Hf O O O Ge O O Ge O Ge O Ge O O O", "tags": "101110011011010001010010011000100001011110010000100011110011111001010101211122122221221112212111211211222111121122221212211221122111221221112221111111111111", "positions_angstrom": [[8.129, 2.741, 9.668], [5.072, 6.774, 6.498], [5.38, 6.256, 10.009], [8.322, 4.085, 11.755], [2.003, 8.242, 11.731], [7.881, 7.636, 6.16], [1.552, 8.604, 6.503], [7.55, 7.53, 10.787], [4.058, 5.372, 9.843], [4.148, 9.952, 6.336], [6.749, 0.957, 11.342], [4.682, 8.021, 12.026], [2.979, 3.093, 6.405], [3.471, 2.731, 12.385], [3.766, 5.393, 8.228], [9.77, 1.144, 8.592], [4.413, 2.364, 6.636], [8.416, 7.787, 12.11], [8.202, 1.289, 8.996], [4.061, 3.806, 10.149], [1.189, 4.68, 7.987], [5.832, 3.13, 6.328], [4.299, 1.635, 14.552], [2.469, 7.542, 7.367], [9.342, 5.638, 5.439], [3.235, 7.24, 12.118], [3.412, 2.909, 13.98], [9.357, 4.074, 5.886], [6.7, 7.83, 8.352], [0.802, 9.751, 7.366], [3.138, 6.062, 10.99], [0.252, 5.694, 8.848], [4.373, 0.968, 5.788], [9.897, 6.681, 7.847], [2.63, 5.498, 5.904], [7.613, 5.351, 9.407], [3.447, 0.871, 8.79], [9.3, 2.953, 13.942], [0.702, 9.701, 9.879], [7.949, 1.4, 12.354], [0.788, 6.918, 9.831], [7.42, 2.819, 6.608], [1.883, 1.278, 8.606], [1.883, 2.888, 14.466], [0.444, 3.66, 5.798], [4.423, 2.023, 8.225], [1.805, 4.212, 6.53], [0.62, 0.262, 8.606], [6.869, 0.972, 15.168], [3.784, 10.035, 7.928], [9.432, 7.019, 6.307], [6.34, 7.835, 6.774], [7.37, 8.862, 12.927], [10.013, 4.664, 9.835], [6.829, 6.747, 9.591], [4.297, 10.254, 16.756], [8.34, 2.939, 5.2], [7.462, 1.465, 7.541], [3.101, 6.646, 13.636], [3.679, 1.056, 10.379], [4.251, 2.463, 11.01], [8.499, 4.218, 10.157], [5.665, 9.052, 12.781], [3.541, 6.37, 6.953], [8.438, 3.956, 7.284], [7.452, 0.293, 10.003], [2.795, 9.296, 5.63], [8.049, 2.978, 12.917], [5.598, 9.187, 6.21], [9.847, 8.377, 11.644], [0.24, 7.899, 5.764], [0.713, 8.292, 10.725], [7.719, 3.038, 20.814], [1.626, 9.608, 18.309], [7.819, 4.816, 17.725], [5.828, 6.573, 14.23], [7.718, 10.039, 20.815], [3.88, 1.284, 21.312], [0.338, 8.49, 16.189], [1.215, 6.533, 22.407], [7.762, 1.286, 22.772], [10.247, 6.535, 21.013], [10.246, 3.035, 21.015], [4.629, 3.018, 18.7], [2.509, 4.784, 22.783], [1.215, 3.033, 22.407], [3.728, 4.789, 19.172], [1.43, 3.008, 18.351], [0.93, 1.04, 16.683], [7.762, 4.785, 22.77], [6.469, 3.032, 22.401], [4.242, 8.186, 19.072], [9.132, 4.784, 21.299], [7.83, 0.964, 18.262], [1.243, 1.041, 18.779], [4.791, 10.113, 18.638], [0.069, 1.283, 22.827], [9.439, 4.648, 18.975], [9.484, 8.22, 18.899], [5.322, 1.282, 22.833], [5.951, 1.385, 18.948], [5.083, 9.394, 14.242], [1.215, 10.032, 22.407], [0.068, 4.784, 22.829], [2.468, 6.537, 20.826], [10.226, 3.937, 16.495], [0.164, 2.502, 15.262], [6.093, 4.508, 18.643], [0.73, 7.889, 18.067], [10.245, 10.033, 21.016], [4.126, 6.295, 16.488], [9.647, 1.187, 19.106], [4.993, 10.033, 21.02], [6.469, 6.532, 22.4], [2.51, 1.287, 22.784], [5.322, 8.282, 22.832], [4.788, 6.315, 18.399], [9.132, 1.284, 21.3], [4.231, 4.217, 14.496], [2.467, 3.038, 20.824], [7.72, 6.537, 20.814], [7.683, 6.396, 14.903], [7.027, 4.723, 15.84], [2.51, 8.286, 22.781], [3.881, 8.283, 21.31], [10.145, 0.332, 14.607], [8.01, 8.227, 17.517], [5.322, 4.783, 22.832], [7.761, 8.285, 22.769], [1.24, 5.97, 17.941], [8.191, 10.177, 14.875], [6.224, 2.846, 15.56], [0.068, 8.282, 22.829], [4.993, 3.033, 21.02], [6.704, 9.604, 18.24], [6.469, 10.032, 22.402], [9.133, 8.283, 21.299], [8.79, 6.415, 16.673], [8.671, 10.268, 16.814], [6.698, 6.791, 17.965], [4.994, 6.532, 21.018], [3.88, 4.783, 21.311], [2.467, 10.039, 20.825], [3.442, 1.228, 19.107], [5.855, 2.271, 11.08], [0.463, 4.416, 18.056], [8.64, 6.61, 13.172], [2.354, 10.011, 14.717], [0.885, 10.058, 15.675], [7.62, 8.348, 15.48], [4.292, 5.982, 14.781], [7.665, 2.656, 17.169], [4.006, 10.472, 15.096], [5.697, 10.389, 11.895], [4.693, 2.91, 16.8], [6.681, 3.32, 13.645]]}, "run_times": ["melt and quench of 2 cells with the learned potential PET-MAD, 64 runs (156 atoms): 2,518 to 5,607 s each on 4 vCPUs (AMD EPYC, Intel Xeon).", "r²SCAN relaxation, 128 runs (156 atoms): 89 to 1,239 s each on 16 vCPUs (AMD EPYC, Intel Xeon).", "HSE06 single point, 3 runs (156 atoms): 444 to 1,556 s each on 16 vCPUs (AMD EPYC, Intel Xeon)."]}